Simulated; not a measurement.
{"formula": "FeAlO3", "space_group": "Pna2_1", "property": "relaxed structure and formation energy", "method": {"name": "r²SCAN+U (U = 2.5 eV on Fe)", "program": "dft", "known_error": "On oxides and halides with a U in our tests, it missed measured formation enthalpies by 0.03 eV per atom and volumes by 1% on average. Its competing phases and elements may have used any of our builds. Put on one zero, their energies agreed within 0.13 meV per atom in nine of ten, but about one magnetic run in fifty ended in another state."}, "notes": ["A learned potential took the relaxation's first steps, and DFT finished it. No distortion of lower symmetry was looked for, except any that an order of spins or orbitals brings, so the crystal may be unstable against one.", "The hull is built from a list of measured and predicted phases of these elements, in the same method. Most of those were relaxed by a learned potential and then loosely by DFT, which in a few left the potential's cell as it was.", "The energies of the metals with a U, and of O₂, F₂ and Cl₂, each have a shift that is fitted to measured formation enthalpies.", "A label such as Fe1 counts that element's sites, in the structure's order.", "The formation energy is relative to Fe's fitted energy, fcc Al and O₂'s fitted energy.", "In our tests on oxides, the gap in r²SCAN with a U missed measured ones by 0.5 eV on average, and was about as often too wide as too narrow.", "r²SCAN+U can choose the wrong magnetic order, or give one to a crystal that really has none."], "structure": {"cell": {"a": 4.976, "b": 8.562, "c": 9.287}, "sites": [["Fe", "4a", 0.1662, 0.0317, 0], ["Fe", "4a", 0.1843, 0.3498, 0.2189], ["Al", "4a", 0.1674, 0.345, 0.7964], ["Al", "4a", 0.181, 0.663, 0.9941], ["O", "4a", -0.0007, 0.1751, 0.8555], ["O", "4a", 0.0008, 0.5103, 0.8701], ["O", "4a", 0.0134, 0.8208, 0.8823], ["O", "4a", 0.1466, 0.3334, 0.6041], ["O", "4a", 0.1639, 0.6687, 0.6272], ["O", "4a", 0.1648, 0.0062, 0.5995]], "relaxed_in": "r²SCAN+U (U = 2.5 eV on Fe)", "before_relaxation": {"source": "a calculated one from the Materials Project", "space_group": "Pna2_1", "cell": {"a": 5.044, "b": 8.669, "c": 9.377}, "sites": [["Fe", "4a", 0.1678, 0.0291, 0], ["Fe", "4a", 0.1843, 0.3507, 0.2203], ["Al", "4a", 0.1688, 0.3454, 0.7993], ["Al", "4a", 0.1818, 0.6632, 0.998], ["O", "4a", 0.0004, 0.1745, 0.8578], ["O", "4a", 0.0031, 0.5102, 0.8721], ["O", "4a", 0.0194, 0.8204, 0.8854], ["O", "4a", 0.1462, 0.334, 0.6067], ["O", "4a", 0.1638, 0.669, 0.6295], ["O", "4a", 0.1656, 0.0076, 0.5997]]}}, "values": {"formation_energy_eV_per_atom": -2.529, "energy_above_hull_meV_per_atom": 21, "band_gap_eV": 2.6, "gap_is_direct": false, "least_direct_gap_eV": 2.74, "density_g_per_cm3": 4.39, "volume_Å3_per_atom": 9.89, "magnetic_order": "ferrimagnetic", "kind_of_order_is_decided_in_this_method": true, "net_moment_μB_per_formula_unit": 0.0, "dimensions_of_bonding": 3, "is_polar": true, "nearest_neighbours_Å": {"Al–O": 1.75, "Fe–O": 1.87}, "neighbours": {"Fe1 and Fe2": "6 O at 1.87 to 2.32 Å [FeO₆ octahedron, uneven bonds, angles 74 to 103°]", "Al1": "4 O at 1.75 to 1.79 Å [AlO₄ tetrahedron, angles 104 to 114°]", "Al2": "6 O at 1.83 to 1.98 Å [AlO₆ octahedron, angles 82 to 97°]", "O1": "2 Al at 1.75 and 1.77 Å (116° apart) and 1 Fe at 2.00 Å", "O2": "2 Al at 1.78 and 1.96 Å and 2 Fe at 2.06 and 2.09 Å", "O3": "2 Al at 1.90 and 1.96 Å and 3 Fe (1 at 2.15, 1 at 2.24 and 1 at 2.32 Å)", "O4": "3 Al (1 at 1.79, 1 at 1.92 and 1 at 1.98 Å) and 1 Fe at 2.16 Å", "O5": "3 Fe (1 at 1.87, 1 at 1.92 and 1 at 1.94 Å)", "O6": "1 Al at 1.83 Å and 2 Fe at 1.89 and 1.92 Å"}, "shortest_distances_of_other_pairs_Å": {"Al–Al": 2.9, "Fe–Al": 2.93, "Fe–Fe": 3.02}, "lowest_mixture_of_other_formulas": [{"formula": "Al2O3", "space_group": "R-3c", "share_of_atoms": 0.5, "formation_energy_eV_per_atom": -3.397, "structure_is_from": "the Materials Project"}, {"formula": "Fe2O3", "space_group": "R-3c", "share_of_atoms": 0.5, "formation_energy_eV_per_atom": -1.703, "structure_is_from": "the Materials Project"}], "energy_above_that_mixture_meV_per_atom": 21}, "measured": ["Measured: saturation moment per atom 0.08 μB (orthorhombic, powder, approximate, spontaneous magnetization per Fe).", "Measured: volume 9.85 Å³/atom (298 K, diffraction).", "Measured: volume 9.82 Å³/atom (30 K, diffraction)."], "notes_on_the_results": {"notes": ["Through its 6 O, Fe1 shares edges with 1 Fe and 3 Al, and corners with 4 Fe (Fe–O–Fe 120 to 165°) and 4 Al. Through its 6 O, Fe2 shares edges with 3 Fe and 2 Al, and corners with 4 Fe (Fe–O–Fe 120 to 165°) and 3 Al. Through its 4 O, Al1 shares corners with 5 Fe and 5 Al (Al–O–Al 116 to 125°). Through its 6 O, Al2 shares edges with 5 Fe and 2 Al, and corners with 2 Fe and 3 Al (Al–O–Al 122 to 125°).", "Another structure of this formula, one from the Materials Project in space group R-3, lies 16 meV per atom above the crystal.", "The relaxed crystal is itself among the listed phases, one from the Materials Project, and the Materials Project or the COD lists a sample in its space group.", "Its opposed Fe moments are equal, as in an antiferromagnet, and it counts as ferrimagnetic only because no symmetry relates their sites.", "Occupations of the d shells' natural orbitals, out of 1 for each spin, with U = 2.5 eV on Fe: Fe1, majority 1.00 × 3, 0.99 × 2 and minority 0.26, 0.23, 0.12, 0.11, 0.09; Fe2, majority 1.00 × 3, 0.99 × 2 and minority 0.26, 0.24, 0.12, 0.10, 0.09.", "The band gap runs from the top of the valence bands at Γ in the spin of the negative moments to the bottom of the conduction bands at a point near k = (0.39, 0, 0) in the other. The least direct gap within one spin lies at Γ. Here k is in the reciprocal axes of the conventional cell."]}, "run_times": {"relaxation_and_ground_state": ["The learned potential PET-OMat, first guess at the structure, which DFT may not use (40 atoms): 10 s on 4 vCPUs (AMD EPYC).", "r²SCAN+U single point, 6 runs (40 atoms, 24 k-points): from 21 s (light settings) to 63 s (spin-polarised) on 4 vCPUs (AMD EPYC), summing to 3.9 min.", "r²SCAN+U single point, 47 runs (spin-polarised): from 10 s (40 atoms, 24 k-points, light settings) to 44 s (40 atoms, 108 k-points) on 16 vCPUs (AMD EPYC), summing to 14 min.", "r²SCAN+U relaxation, 3 runs (spin-polarised, 5 steps): from 27 s (40 atoms, 24 k-points) to 83 s (80 atoms, 12 k-points) on 16 vCPUs (AMD EPYC), summing to 2.3 min.", "r²SCAN+U single point with band energies, 2 runs (40 atoms, 108 k-points, spin-polarised): 49 s (bands at 11 k-points) and 73 s (bands at 56 k-points) on 16 vCPUs (AMD EPYC).", "Together these used 5.1 vCPU-hours."]}}